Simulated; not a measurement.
{"formula": "Ru2Si3", "space_group": "Pbcn", "property": "relaxed structure and ground state", "method": {"name": "r²SCAN-L", "program": "VASP 6.6.1", "in_general": "The crystal is relaxed with density functional theory in VASP, a plane-wave PAW code, using r²SCAN-L, a meta-GGA functional that takes the density's Laplacian in place of the orbitals' kinetic energy, with spin. DFT starts from a learned potential's guess (PET-MAD or PET-OMat) where that lies near the starting structure, and from the starting structure too where the guess goes far. A few collinear magnetic orders are tried wherever a moment survives, and the relaxation keeps the starting symmetry unless such an order lowers it. All this is at 0 K, for perfectly ordered crystals, without zero-point energy, spin–orbit coupling, a Hubbard U or long-range dispersion forces. VASP gives the energies, forces and stresses, and our own optimiser moves the atoms and the cell, with the stress corrected for the finite cutoff. With moments it converges badly in VASP at these settings. In our tests on 16 small magnets a tenth of its runs failed, and only four crystals had a result after four or more hours on 16 CPUs. Four elements that it doesn't take here converged in it to energies that seem too low by over 0.1 eV per atom, and a compound could do the same.", "caveats": ["In our tests this functional took one or more elements, which it isn't run on, to energies that seem too low by over 0.1 eV per atom. A compound could do the same."]}, "values": {"volume_Å3_per_atom": 13.91, "density_g_per_cm3": 6.84, "formation_energy_eV_per_atom": -0.503, "band_gap_eV": 0.64, "least_direct_gap_eV": 0.64, "magnetic_order": "none"}, "structure": {"cell": {"a": 11.136, "b": 8.985, "c": 5.563}, "sites": [["Ru", "4c", 0, 0.0398, 0.25], ["Ru", "4c", 0, 0.5762, 0.25], ["Ru", "8d", 0.2455, 0.1877, 0.2382], ["Si", "8d", 0.0739, 0.2059, 0.9428], ["Si", "8d", 0.1331, 0.3977, 0.3975], ["Si", "8d", 0.1796, 0.0635, 0.5887]], "relaxed_in": "r²SCAN-L", "starting_structure": "a calculated one from the Materials Project", "before_relaxation": {"space_group": "Pbcn", "cell": {"a": 11.091, "b": 8.951, "c": 5.543}, "sites": [["Ru", "4c", 0, 0.0399, 0.25], ["Ru", "4c", 0, 0.5762, 0.25], ["Ru", "8d", 0.2456, 0.1878, 0.2369], ["Si", "8d", 0.0741, 0.2056, 0.9418], ["Si", "8d", 0.1321, 0.3962, 0.3963], ["Si", "8d", 0.1797, 0.0628, 0.5868]]}}, "notes_on_the_results": {"notes": ["Relaxed Ru₂Si₃: space group Pbcn, 40 atoms in the primitive cell, 13.91 Å³ per atom, 6.84 g/cm³", "Neighbours: Ru1 has 8 Si at 2.38 to 2.76 Å and 4 Ru (2 at 2.87 and 2 at 3.04 Å). Ru2 has 6 Si (2 at 2.33, 2 at 2.38 and 2 at 2.47 Å) and 4 Ru (2 at 3.01 and 2 at 3.10 Å). Ru3 has 8 Si (7 at 2.36 to 2.53 and 1 at 3.07 Å) and 4 Ru (2 at 3.00, 1 at 3.01 and 1 at 3.04 Å). Si1 has 5 Ru at 2.38 to 2.59 Å and 3 Si (1 at 2.63, 1 at 2.70 and 1 at 2.81 Å). Si2 has 5 Ru (4 at 2.33 to 2.47 and 1 at 3.07 Å) and 3 Si (1 at 2.72, 1 at 2.78 and 1 at 3.01 Å). Si3 has 5 Ru at 2.36 to 2.76 Å and 4 Si at 2.63 to 2.81 Å.", "Formation energy: −0.503 eV per atom, from hcp Ru (space group P6_3/mmc) and Si (space group Fd-3m).", "Magnetism: no moments survive from a start with parallel spins.", "Band gap (r²SCAN-L): 0.64 eV, direct, at Γ."]}, "run_times": {"this_calculation": ["The learned potential PET-MAD, first guess at the structure, which DFT may not use (40 atoms): 13 s on 4 vCPUs (AMD EPYC).", "VASP, r²SCAN-L single point, 3 runs (40 atoms): from 7.9 min (8 k-points, spin-polarised, light settings) to 18 min (64 k-points) on 16 vCPUs (AMD EPYC), summing to 41 min.", "The learned potential PET-OMat, finite-difference Hessian to precondition DFT's relaxation (40 atoms): 16 s on 4 vCPUs (AMD EPYC).", "VASP, r²SCAN-L relaxation (40 atoms, 24 k-points, 4 steps): 17 min on 16 vCPUs (AMD EPYC).", "VASP, r²SCAN-L single point with band energies (40 atoms, 54 k-points, bands at 73 k-points): 48 min on 16 vCPUs (AMD EPYC).", "Together these used 28 vCPU-hours."]}}